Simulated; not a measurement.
{"material": "amorphous B₀.₆Al₀.₄O₁.₅ on SiGe", "family": "amorphous insulators on silicon, germanium and other cubic channels", "design": {"channel": "SiGe", "host": "B", "guest": "Al", "share": 0.4, "nitrogen": 0}, "what": "one cell of amorphous B₀.₆Al₀.₄O₁.₅", "formula": "Al20B30O75", "method": "Quenched from the melt with the learned potential PET-MAD, which also gave the vibrations, and relaxed with its cell in r²SCAN (our DFT code). The gap with vibrations is from one snapshot, so its difference from the gap at rest is noisy. A gap is at Γ. It passes over one filled level for every 20 anions, and up to as many empty ones that are spread over fewer than ten atoms. The optical permittivity is from r²SCAN in VASP.", "check_against_measurements": {"summary": "This method failed its check, against internal photoemission from one group on 12 channels and photoemission from seven groups on silicon. Between channels, a change in the insulator's conduction edge over the channel's valence edge was 0.68 eV off (root mean square), where 0.5 was allowed and predicting no change gives 0.70. A change of insulator was 0.69 eV off for electrons, against 0.64, and 0.87 for holes, against 0.92. Without silica, both were about twice as far off as predicting no change. Against internal photoemission, the conduction edges of insulators other than silica lay 0.5 eV too low on silicon, on average, and 0.5 eV too high on germanium. Barriers for holes were 0.7 eV too high on average, and Al₂O₃'s and HfO₂'s on silicon 0.9 to 2.3 eV too high. Nine of the alloy channels weren't compared, SiGe among them. The channel's gap, which the barrier for electrons subtracts, is unchecked, as are the density, the permittivity and the bonds.", "properties": {}}, "caveats": ["By our own rule, a cell is partly crystallised if its cations' strongest Bragg peak is over half a perfect crystal's. Glassy ones have 0.15 to 0.4 of it, and some lie between.", "The hybrid's gaps of these glasses can miss those of real films by about 2 eV either way. Silica's is 9.9 eV against a measured 8.9 (Afanas'ev and Stesmans, 2000)."], "quench_ps": 13.8, "partly_crystallised": false, "density_g_cm3": 2.204, "optical_permittivity_zz": 2.25, "gap_ev": {"r2scan": 5.573, "hse06": 6.701, "dielectric_dependent_pbe0": 9.454, "dielectric_dependent_pbe0_with_vibrations": 9.19}, "cations": {"Al": {"anions_around": 4.35, "median_bond_angstrom": 1.805}, "B": {"anions_around": 3.1, "median_bond_angstrom": 1.374}}, "largest_force_left_ev_angstrom": 0.042, "structure_from_learned_potential": {"lattice_angstrom": [[11.673, 0.0, 0.0], [0.0, 11.673, 0.0], [0.0, 0.0, 11.673]], "sites_fractional": [["Al", 0.9545, 0.1112, 0.6493], ["O", 0.2287, 0.1945, 0.5134], ["O", 0.825, 0.7641, 0.3372], ["O", 0.7546, 0.4051, 0.6188], ["B", 0.6909, 0.1722, 0.1049], ["Al", 0.8612, 0.9007, 0.8133], ["O", 0.3289, 0.2855, 0.7055], ["B", 0.7958, 0.8748, 0.299], ["B", 0.8704, 0.2641, 0.0503], ["B", 0.9066, 0.0436, 0.4178], ["B", 0.4241, 0.516, 0.1067], ["O", 0.9143, 0.2467, 0.1588], ["O", 0.6362, 0.0942, 0.7218], ["O", 0.1297, 0.3907, 0.5291], ["O", 0.369, 0.7324, 0.7772], ["Al", 0.6124, 0.9545, 0.2115], ["B", 0.427, 0.7548, 0.3562], ["O", 0.2179, 0.1121, 0.8237], ["Al", 0.0738, 0.9932, 0.1198], ["B", 0.628, 0.3881, 0.8721], ["O", 0.1518, 0.3329, 0.1322], ["B", 0.8319, 0.3328, 0.6606], ["O", 0.934, 0.3134, 0.9674], ["O", 0.3105, 0.766, 0.3677], ["O", 0.9163, 0.0067, 0.0939], ["O", 0.1073, 0.8721, 0.2152], ["O", 0.3085, 0.4613, 0.1428], ["B", 0.3998, 0.9389, 0.5489], ["O", 0.3634, 0.2883, 0.9219], ["O", 0.6159, 0.3499, 0.4769], ["B", 0.1266, 0.4531, 0.8784], ["O", 0.4103, 0.2547, 0.1777], ["O", 0.8707, 0.6678, 0.9433], ["B", 0.0391, 0.7768, 0.1785], ["O", 0.1703, 0.4742, 0.9876], ["O", 0.6685, 0.7677, 0.5597], ["O", 0.4461, 0.7654, 0.9598], ["O", 0.1389, 0.9623, 0.993], ["O", 0.6839, 0.9131, 0.3455], ["Al", 0.1302, 0.9382, 0.8473], ["B", 0.3021, 0.1153, 0.4787], ["O", 0.4969, 0.0681, 0.2415], ["O", 0.5837, 0.2967, 0.9068], ["B", 0.1248, 0.1276, 0.7603], ["Al", 0.5812, 0.8376, 0.9465], ["B", 0.8566, 0.8983, 0.0874], ["B", 0.5149, 0.1968, 0.2186], ["Al", 0.4769, 0.2969, 0.0269], ["Al", 0.4519, 0.77, 0.123], ["B", 0.2222, 0.7342, 0.0476], ["O", 0.8361, 0.038, 0.7317], ["O", 0.5767, 0.199, 0.1027], ["O", 0.2552, 0.7013, 0.9413], ["O", 0.368, 0.1343, 0.382], ["O", 0.459, 0.0805, 0.8212], ["O", 0.8855, 0.2475, 0.5894], ["Al", 0.6046, 0.6385, 0.4989], ["O", 0.4443, 0.5029, 0.8019], ["O", 0.292, 0.786, 0.1252], ["B", 0.6908, 0.7591, 0.6822], ["Al", 0.352, 0.3664, 0.2678], ["O", 0.4956, 0.9467, 0.4847], ["O", 0.0114, 0.4523, 0.8496], ["O", 0.4441, 0.6215, 0.1378], ["O", 0.2337, 0.8823, 0.7594], ["Al", 0.3447, 0.4, 0.8102], ["Al", 0.8819, 0.0953, 0.2188], ["O", 0.6062, 0.9416, 0.8465], ["Al", 0.6369, 0.9061, 0.4901], ["B", 0.3258, 0.8264, 0.7192], ["O", 0.77, 0.8816, 0.1737], ["O", 0.3917, 0.8526, 0.6268], ["O", 0.7838, 0.8103, 0.7271], ["O", 0.8645, 0.3278, 0.7746], ["B", 0.2074, 0.4214, 0.0848], ["O", 0.4674, 0.4122, 0.3486], ["B", 0.5527, 0.3388, 0.3777], ["O", 0.5852, 0.5219, 0.5981], ["B", 0.7273, 0.0419, 0.6711], ["Al", 0.0612, 0.2563, 0.2175], ["O", 0.5547, 0.889, 0.0865], ["B", 0.9035, 0.6827, 0.3108], ["B", 0.7807, 0.7373, 0.9573], ["O", 0.7138, 0.5379, 0.4524], ["O", 0.8753, 0.1499, 0.3702], ["B", 0.3586, 0.7302, 0.8915], ["O", 0.6723, 0.4774, 0.8306], ["Al", 0.2005, 0.2943, 0.6198], ["Al", 0.3519, 0.1783, 0.8144], ["O", 0.7245, 0.9996, 0.5654], ["Al", 0.2544, 0.852, 0.2612], ["O", 0.8868, 0.9648, 0.3274], ["Al", 0.9934, 0.7474, 0.9674], ["O", 0.0448, 0.3028, 0.3649], ["O", 0.7246, 0.0914, 0.1815], ["O", 0.5787, 0.2466, 0.3073], ["O", 0.2309, 0.3738, 0.3488], ["B", 0.1425, 0.3577, 0.4184], ["O", 0.3059, 0.9888, 0.2565], ["O", 0.4786, 0.8154, 0.2657], ["B", 0.8083, 0.5009, 0.3896], ["O", 0.1075, 0.7128, 0.0704], ["O", 0.6707, 0.719, 0.965], ["O", 0.8284, 0.3887, 0.3875], ["O", 0.3117, 0.0161, 0.5412], ["B", 0.3878, 0.0571, 0.2962], ["O", 0.4946, 0.4412, 0.0585], ["O", 0.0599, 0.1073, 0.2166], ["O", 0.959, 0.0357, 0.5185], ["Al", 0.909, 0.281, 0.4373], ["O", 0.7619, 0.2274, 0.0302], ["O", 0.8816, 0.5708, 0.3342], ["Al", 0.5682, 0.5567, 0.7469], ["O", 0.003, 0.8434, 0.8497], ["O", 0.0865, 0.2156, 0.6936], ["O", 0.4927, 0.6884, 0.424], ["O", 0.0475, 0.0382, 0.7569], ["B", 0.5645, 0.0395, 0.7993], ["O", 0.9475, 0.812, 0.0998], ["B", 0.6632, 0.4383, 0.5401], ["B", 0.9333, 0.3668, 0.8615], ["O", 0.6147, 0.6974, 0.7415], ["O", 0.8113, 0.8699, 0.9653], ["O", 0.2006, 0.4366, 0.7926], ["O", 0.0081, 0.6995, 0.2607]]}, "structure_after_r2scan": {"lattice_angstrom": [[11.883, -0.18, -0.262], [-0.18, 11.739, -0.181], [-0.262, -0.181, 11.159]], "sites_fractional": [["Al", 0.957, 0.1211, 0.6635], ["O", 0.2266, 0.1961, 0.5119], ["O", 0.7947, 0.7634, 0.3383], ["O", 0.7659, 0.4224, 0.6273], ["B", 0.7072, 0.2006, 0.116], ["Al", 0.8649, 0.9022, 0.8161], ["O", 0.3536, 0.2827, 0.6991], ["B", 0.7811, 0.8803, 0.2993], ["B", 0.8769, 0.3086, 0.072], ["B", 0.9026, 0.0428, 0.4251], ["B", 0.4229, 0.5028, 0.1179], ["O", 0.9373, 0.26, 0.1634], ["O", 0.652, 0.1066, 0.7519], ["O", 0.1709, 0.4022, 0.525], ["O", 0.3445, 0.713, 0.7382], ["Al", 0.5754, 0.9236, 0.2108], ["B", 0.4244, 0.7431, 0.3408], ["O", 0.2361, 0.1135, 0.8134], ["Al", 0.0802, 0.9984, 0.1252], ["B", 0.6355, 0.4022, 0.8813], ["O", 0.1543, 0.3125, 0.0994], ["B", 0.8348, 0.3442, 0.6715], ["O", 0.9314, 0.3763, 0.995], ["O", 0.3117, 0.7555, 0.3489], ["O", 0.9248, 0.0003, 0.0995], ["O", 0.1071, 0.8732, 0.2213], ["O", 0.3164, 0.4357, 0.1479], ["B", 0.3906, 0.9432, 0.5392], ["O", 0.3758, 0.2922, 0.925], ["O", 0.6169, 0.3484, 0.4972], ["B", 0.1456, 0.44, 0.8589], ["O", 0.4192, 0.2384, 0.1713], ["O", 0.8615, 0.6668, 0.9375], ["B", 0.0132, 0.8009, 0.2181], ["O", 0.2044, 0.4576, 0.9682], ["O", 0.6501, 0.7733, 0.5597], ["O", 0.4413, 0.7361, 0.9282], ["O", 0.1464, 0.9713, 0.9979], ["O", 0.6706, 0.9177, 0.3428], ["Al", 0.1296, 0.934, 0.8479], ["B", 0.295, 0.1196, 0.469], ["O", 0.4946, 0.059, 0.2376], ["O", 0.5898, 0.3099, 0.9085], ["B", 0.1369, 0.1287, 0.7602], ["Al", 0.573, 0.8157, 0.9157], ["B", 0.8527, 0.8978, 0.0908], ["B", 0.5228, 0.1866, 0.2194], ["Al", 0.4911, 0.2972, 0.0334], ["Al", 0.4391, 0.7554, 0.0942], ["B", 0.2147, 0.7113, 0.0171], ["O", 0.8426, 0.0433, 0.7479], ["O", 0.5896, 0.2014, 0.1086], ["O", 0.2529, 0.6679, 0.9128], ["O", 0.357, 0.1403, 0.3668], ["O", 0.4715, 0.0854, 0.834], ["O", 0.8848, 0.2585, 0.5991], ["Al", 0.6022, 0.6369, 0.4902], ["O", 0.4446, 0.5147, 0.8094], ["O", 0.2852, 0.7783, 0.0964], ["B", 0.679, 0.7702, 0.6858], ["Al", 0.3507, 0.3327, 0.2707], ["O", 0.4872, 0.9505, 0.479], ["O", 0.0324, 0.4464, 0.8356], ["O", 0.4235, 0.6139, 0.1324], ["O", 0.2285, 0.8735, 0.7601], ["Al", 0.3588, 0.3981, 0.8106], ["Al", 0.8993, 0.1112, 0.2132], ["O", 0.5986, 0.9329, 0.8305], ["Al", 0.6264, 0.9143, 0.4927], ["B", 0.3101, 0.8194, 0.7034], ["O", 0.7634, 0.8868, 0.1698], ["O", 0.3773, 0.858, 0.6164], ["O", 0.7795, 0.8113, 0.7266], ["O", 0.862, 0.3406, 0.793], ["B", 0.2211, 0.3994, 0.0709], ["O", 0.4533, 0.3849, 0.3731], ["B", 0.5474, 0.3249, 0.3972], ["O", 0.5943, 0.5335, 0.6058], ["B", 0.731, 0.0503, 0.6908], ["Al", 0.0871, 0.2641, 0.2252], ["O", 0.5381, 0.874, 0.0634], ["B", 0.8817, 0.6937, 0.3296], ["B", 0.7761, 0.7352, 0.9573], ["O", 0.7069, 0.5352, 0.4481], ["O", 0.8827, 0.1489, 0.3737], ["B", 0.3489, 0.6987, 0.8578], ["O", 0.6724, 0.4956, 0.8429], ["Al", 0.2137, 0.302, 0.629], ["Al", 0.3683, 0.179, 0.812], ["O", 0.7137, 0.005, 0.5806], ["Al", 0.2547, 0.8415, 0.2403], ["O", 0.8782, 0.9573, 0.339], ["Al", 0.9864, 0.7432, 0.9699], ["O", 0.0379, 0.3119, 0.3801], ["O", 0.754, 0.1173, 0.1741], ["O", 0.5782, 0.2359, 0.3229], ["O", 0.2123, 0.3282, 0.3207], ["B", 0.1473, 0.3488, 0.4203], ["O", 0.307, 0.9787, 0.2441], ["O", 0.4747, 0.8091, 0.2503], ["B", 0.8015, 0.5013, 0.3875], ["O", 0.1057, 0.6925, 0.0381], ["O", 0.6694, 0.7167, 0.9728], ["O", 0.8229, 0.3906, 0.3833], ["O", 0.3058, 0.0186, 0.5261], ["B", 0.3845, 0.0549, 0.2851], ["O", 0.5071, 0.4379, 0.0867], ["O", 0.0668, 0.1138, 0.2257], ["O", 0.9524, 0.0372, 0.5332], ["Al", 0.9031, 0.2863, 0.439], ["O", 0.7637, 0.2871, 0.0595], ["O", 0.8729, 0.5786, 0.3405], ["Al", 0.5673, 0.5699, 0.7579], ["O", 0.0002, 0.8443, 0.8525], ["O", 0.0941, 0.2166, 0.6945], ["O", 0.4901, 0.674, 0.4048], ["O", 0.0547, 0.0433, 0.766], ["B", 0.5709, 0.0416, 0.8081], ["O", 0.9409, 0.8041, 0.1154], ["B", 0.6688, 0.4454, 0.55], ["B", 0.9395, 0.3898, 0.8753], ["O", 0.6002, 0.7182, 0.7545], ["O", 0.8131, 0.8662, 0.9645], ["O", 0.213, 0.4146, 0.7667], ["O", 0.9902, 0.7338, 0.3079]]}, "run_times": ["r²SCAN and HSE06 on the channel's crystal in our DFT code (8 atoms): 40 s on 16 vCPUs (AMD EPYC).", "melt, quench and vibrations of the glass with PET-MAD, 6 runs (125 atoms): 2,730 to 4,845 s each on 4 vCPUs (AMD EPYC).", "r²SCAN relaxation of the glass in our DFT code, 6 runs (125 atoms): 120 to 436 s each on 16 vCPUs (AMD EPYC, Intel Xeon).", "levels of the glass in our DFT code, once with HSE06 and twice with dielectric-dependent PBE0, 6 runs (125 atoms): 251 to 324 s each on 16 vCPUs (AMD EPYC, Intel Xeon).", "melt and quench of the insulator on the channel with PET-MAD, 10 runs (254 atoms): 1,006 to 1,495 s each on 16 vCPUs (AMD EPYC).", "r²SCAN relaxation of the stack in our DFT code, 10 runs (254 atoms): 217 to 470 s each on 16 vCPUs (AMD EPYC, Intel Xeon)."]}